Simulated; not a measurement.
{"formula": "BaPtSi", "space_group": "P2_1/c", "property": "plasma frequency and Fermi velocity", "method": {"name": "r²SCAN", "program": "The DFT code and BoltzTraP2 26.3.1", "known_error": "In our tests on 28 metals, its plasma frequencies missed the measured ones by 13% in the median and were mostly too high, most of all in the magnets Fe and FeSn, at 1.7 and 2.6 times the measured."}, "notes": ["BoltzTraP2 interpolated the bands from 1434 irreducible k-points. The sums over the Fermi surface are at 300 K, without spin–orbit coupling. The plasma frequency is Drude's, unscreened. All electrons are taken to have one mean free path λ, which isn't calculated. Correlations that make electrons heavier are left out."], "structure": {"cell": {"a": 6.658, "b": 6.749, "c": 7.865, "beta": 118.77}, "sites": [["Ba", "4e", 0.1851, 0.1315, 0.3815], ["Pt", "4e", 0.3947, 0.608, 0.321], ["Si", "4e", 0.3178, 0.6455, 0.5884]], "relaxed_in": "r²SCAN", "starting_structure": "a calculated one from the Alexandria database"}, "values": {"plasma_frequency_eV": 2.22, "rms_fermi_velocity_1e5_m_per_s": 3.62, "resistivity_times_mean_free_path_1e-16_ohm_m2": 38.4, "lowest_plasma_frequency_eV": 1.77, "highest_plasma_frequency_eV": 2.52, "resistivity_times_mean_free_path_along_best_axis_1e-16_ohm_m2": 31.2, "resistivity_times_mean_free_path_along_worst_axis_1e-16_ohm_m2": 53.6}, "ground_state": {"method": "r²SCAN", "program": "dft", "energy_above_hull_meV_per_atom": 80, "magnetic_order": "none"}, "notes_on_the_results": {"notes": ["The plasma frequency is 2.52 eV at 5° from c, 2.31 along b and 1.77 at 5° from the normal to the bc plane, with a root mean square of 2.22. On their own k-mesh, these sums have 0.37 states per eV and atom at the Fermi level.", "The resistivity times λ is 31.2 × 10⁻¹⁶ Ω m² at 2° from c, 36.3 along b and 53.6 at 2° from the normal to the bc plane, with a harmonic mean of 38.4.", "The remaining notes are on the crystal's structure and ground state.", "The crystal lies 80 meV per atom above another structure of this formula, one from the Materials Project in space group P2_13."]}, "run_times": {"this_property": ["r²SCAN single point with band energies, 7 runs (12 atoms, 150 k-points): from 17 s (bands at 320 k-points) to 56 s (bands at 1,434 k-points) on 16 vCPUs, summing to 3.3 min.", "BoltzTraP2, band interpolation and Boltzmann transport, 4 runs (12 atoms, 4 bands): from 2 s (77 irreducible k-points) to 8 s (1,434 irreducible k-points) on 4 vCPUs (AMD EPYC), summing to 14 s.", "Together these used 54 vCPU-minutes."]}}